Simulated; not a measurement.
{"formula": "MgGa2As2", "space_group": "P2/m", "property": "relaxed structure and formation energy", "method": {"name": "r²SCAN", "program": "dft", "known_error": "On compounds other than oxides and halides in our tests, it missed measured formation enthalpies by 0.06 eV per atom and volumes by 1.6% on average. Its competing phases and elements may have used any of our builds. Put on one zero, their energies agreed within 0.13 meV per atom in nine of ten, but about one magnetic run in fifty ended in another state."}, "notes": ["A learned potential took the relaxation's first steps, and DFT finished it. No distortion of lower symmetry was looked for, except any that an order of spins or orbitals brings, so the crystal may be unstable against one.", "The hull is built from a list of measured and predicted phases of these elements, in the same method. Most of those were relaxed by a learned potential and then loosely by DFT, which in a few left the potential's cell as it was.", "The states at the Fermi level are averaged over about 0.1 eV.", "A label such as Mg1 counts that element's sites, in the structure's order."], "structure": {"cell": {"a": 9.126, "b": 3.876, "c": 11.912, "beta": 95.39}, "sites": [["Mg", "1a", 0, 0, 0], ["Mg", "1g", 0.5, 0, 0.5], ["Mg", "2n", 0.2015, 0.5, 0.2781], ["Ga", "2m", 0.1128, 0, 0.561], ["Ga", "2m", 0.394, 0, 0.0565], ["Ga", "2n", 0.1852, 0.5, 0.8236], ["Ga", "2n", 0.3982, 0.5, 0.7154], ["As", "2m", 0.0253, 0, 0.756], ["As", "2m", 0.4295, 0, 0.2668], ["As", "2n", 0.2199, 0.5, 0.0334], ["As", "2n", 0.2715, 0.5, 0.5163]], "relaxed_in": "r²SCAN", "before_relaxation": {"source": "a guess, made by putting other elements into another crystal's structure, and relaxing or resizing it with learned potentials", "space_group": "P2/m", "cell": {"a": 9.127, "b": 3.881, "c": 11.926, "beta": 95.45}, "sites": [["Mg", "1a", 0, 0, 0], ["Mg", "1g", 0.5, 0, 0.5], ["Mg", "2n", 0.2034, 0.5, 0.2782], ["Ga", "2m", 0.1121, 0, 0.5609], ["Ga", "2m", 0.3932, 0, 0.0559], ["Ga", "2n", 0.1833, 0.5, 0.822], ["Ga", "2n", 0.3973, 0.5, 0.7151], ["As", "2m", 0.0232, 0, 0.7557], ["As", "2m", 0.4311, 0, 0.266], ["As", "2n", 0.2198, 0.5, 0.0316], ["As", "2n", 0.2711, 0.5, 0.516]]}}, "values": {"formation_energy_eV_per_atom": -0.401, "energy_above_hull_meV_per_atom": 105, "cohesive_energy_eV_per_atom": 3.03, "band_gap_eV": 0.0, "states_at_fermi_level_per_eV_per_atom": 0.05, "unenhanced_sommerfeld_coefficient_mJ_per_K2_per_mol_of_atoms": 0.11, "density_g_per_cm3": 4.96, "volume_Å3_per_atom": 20.98, "magnetic_order": "none", "dimensions_of_bonding": 3, "is_polar": false, "nearest_neighbours_Å": {"Ga–Ga": 2.4, "Ga–As": 2.49, "Mg–As": 2.79}, "neighbours": {"Mg1, Mg2 and Mg3": "6 As at 2.79 to 2.94 Å [MgAs₆ octahedron, angles 81 to 104°]", "Ga1, Ga2, Ga3 and Ga4": "1 Ga at 2.40 to 2.46 Å and 3 As at 2.49 to 2.54 Å [GaAs₃, with angles of 98 to 116°]", "As1, As2, As3 and As4": "3 Ga at 2.49 to 2.54 Å and 3 Mg at 2.79 to 2.94 Å"}, "shortest_distances_of_other_pairs_Å": {"Mg–Ga": 3.41, "Mg–Mg": 3.88}, "lowest_mixture_of_other_formulas": [{"formula": "GaAs", "space_group": "F-43m", "share_of_atoms": 0.533, "formation_energy_eV_per_atom": -0.454, "structure_is_from": "the Materials Project"}, {"formula": "Mg3As2", "space_group": "Ia-3", "share_of_atoms": 0.333, "formation_energy_eV_per_atom": -0.794, "structure_is_from": "the Materials Project"}, {"formula": "Ga", "share_of_atoms": 0.133}], "energy_above_that_mixture_meV_per_atom": 105}, "notes_on_the_results": {"notes": ["Through their 6 As, Mg1 and Mg2 each share edges with 6 Mg and 6 Ga, and corners with 6 Ga. Through its 6 As, Mg3 shares edges with 6 Mg and 4 Ga, and corners with 10 Ga. Through its 3 As, Ga1 shares an edge with 1 Mg, and corners with 7 Mg and 6 Ga (Ga–As–Ga 91 to 101°). Through their 3 As, Ga2 to Ga4 each share edges with 3 Mg, and corners with 3 Mg and 6 Ga (Ga–As–Ga 91 to 102°).", "The formation energy is relative to hcp Mg, α-Ga and black As (not its usual form).", "Another structure of this formula, one built by analogy with a form of CaGa₂As₂, in space group R-3m, lies 24 meV per atom below the crystal. That structure has a formation energy of −0.425 eV per atom and 21.2 Å³ per atom, and is listed with 5 atoms in its primitive cell. On its own mesh of k-points, that structure's gap is zero in r²SCAN.", "The relaxed crystal is itself among the listed phases, one built by analogy with a form of SrGa₂As₂.", "No moments survive from a start with parallel spins.", "It has no gap, as the valence and conduction bands overlap, by at least 0.38 eV."]}, "run_times": {"relaxation_and_ground_state": ["The learned potential PET-MAD, first guess at the structure, which DFT may not use (20 atoms): 12 s on 4 vCPUs (AMD EPYC).", "r²SCAN single point (20 atoms, 24 k-points, spin-polarised): 23 s on 4 vCPUs (Intel Xeon).", "r²SCAN single point, 3 runs (20 atoms): from 7 s (84 k-points, light settings) to 20 s (216 k-points) on 16 vCPUs (AMD EPYC), summing to 38 s.", "r²SCAN relaxation, 2 runs (20 atoms, 5 steps): 19 s (100 k-points) and 20 s (48 k-points) on 16 vCPUs.", "r²SCAN single point with band energies, 3 runs (20 atoms, 120 k-points): from 13 s (bands at 26 k-points) to 47 s (bands at 191 k-points) on 16 vCPUs, summing to 77 s.", "Together these used 43 vCPU-minutes."]}}